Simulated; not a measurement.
{"formula": "YZrSi", "space_group": "P4/nmm", "property": "Bader charges", "method": {"name": "r²SCAN, with Bader's analysis of the density", "program": "our DFT code", "known_error": "In our tests on over 100 crystals, our DFT code's and VASP's mean charges of an element differed by 0.01 e in the median, and by about 0.3 e at most, in perchlorates, where our DFT code's match a calculation with all the electrons."}, "notes": ["A Bader charge is not an oxidation state: in a salt it's usually smaller, and in an alloy it also counts how the atoms share the space.", "Our own script averages the atoms' charges, and gives any maximum of the density on a bond between two like atoms of a non-metal or metalloid to those atoms.", "Electrons between the atoms, as in an electride, count as an atom's unless the density has a maximum there."], "caution": "The crystal's structure or ground state is in some doubt; see the notes after the results.", "structure": {"origin_choice": 2, "cell": {"a": 4.183, "c": 7.839}, "sites": [["Y", "2c", 0.25, 0.25, 0.3488], ["Zr", "2a", 0.75, 0.25, 0], ["Si", "2c", 0.25, 0.25, 0.7436]], "relaxed_in": "r²SCAN", "starting_structure": "a calculated one from the Alexandria database"}, "values": {"mean_charges_e": {"Y": 1.59, "Zr": 0.64, "Si": -2.22}, "mean_basin_volumes_Å3": {"Y": 17.4, "Zr": 18.9, "Si": 32.2}}, "ground_state": {"method": "r²SCAN", "program": "our DFT code", "energy_above_hull_meV_per_atom": 44, "magnetic_order": "ferrimagnetic", "kind_of_order_is_decided_in_this_method": false}, "notes_on_the_results": {"notes": ["The remaining notes are on the crystal's structure and ground state.", "The magnetic order is undecided, since the lowest states are too close to rank with confidence. DFT often gives a metal weak moments that the real one lacks, so this one's may not be real."]}, "run_times": {"this_property": ["Our DFT code, r²SCAN single point with Bader charges (6 atoms, 648 k-points, spin-polarised): 58 s on 4 vCPUs (AMD EPYC)."]}}